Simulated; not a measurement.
{"formula": "Cu2CdIn2Se5", "space_group": "Cm", "property": "relaxed structure and formation energy", "method": {"name": "r²SCAN+rVV10", "program": "dft", "known_error": "On compounds with a large volume per atom in our tests, it missed measured formation enthalpies by 0.06 eV per atom and volumes by 1.7% on average. Its competing phases and elements may have used one too. Put on one zero, their energies agreed within 0.13 meV per atom in nine of ten, but about one magnetic run in fifty ended in another state."}, "notes": ["A learned potential took the relaxation's first steps, and DFT finished it. No distortion of lower symmetry was looked for, except any that an order of spins or orbitals brings, so the crystal may be unstable against one.", "The hull is built from a list of measured and predicted phases of these elements, in the same method. Most of those were relaxed by a learned potential and then loosely by DFT, which in a few left the potential's cell as it was.", "In our tests the cohesive energies of 22 transition metals missed by 0.4 eV per atom on average, and a compound carries its elements' errors in proportion.", "A label such as Cu1 counts that element's sites, in the structure's order.", "The formation energy is relative to fcc Cu, hcp Cd, fcc In and trigonal Se.", "Our list of phases has no other structure of this formula, so none was compared.", "r²SCAN+rVV10 puts Cu's and Ag's filled d levels too high, so such a compound's gap is typically 0.6 to 1.1 eV too narrow, and can close."], "caution": "Some of these results are doubtful; see the notes after them.", "structure": {"cell": {"a": 21.541, "b": 4.139, "c": 5.826, "beta": 105.61}, "sites": [["Cu", "2a", 0, 0, 0], ["Cu", "2a", 0.1914, 0, 0.1984], ["Cd", "2a", 0.4007, 0, 0.417], ["In", "2a", 0.5951, 0, 0.6087], ["In", "2a", 0.7939, 0, 0.8169], ["Se", "2a", 0.0953, 0, 0.3332], ["Se", "2a", 0.288, 0, 0.5324], ["Se", "2a", 0.4988, 0, 0.7927], ["Se", "2a", 0.6948, 0, 0.9895], ["Se", "2a", 0.9031, 0, 0.1385]], "relaxed_in": "r²SCAN+rVV10", "before_relaxation": {"source": "a calculated one, made by putting other elements into a structure from the Materials Project or the Crystallography Open Database and relaxing it with the learned potential PET-OMat", "space_group": "Cm", "cell": {"a": 21.869, "b": 4.209, "c": 5.916, "beta": 105.64}, "sites": [["Cu", "2a", 0, 0, 0], ["Cu", "2a", 0.1912, 0, 0.2017], ["Cd", "2a", 0.4001, 0, 0.4175], ["In", "2a", 0.5949, 0, 0.6115], ["In", "2a", 0.7939, 0, 0.8193], ["Se", "2a", 0.0951, 0, 0.3351], ["Se", "2a", 0.2877, 0, 0.535], ["Se", "2a", 0.4984, 0, 0.7948], ["Se", "2a", 0.6946, 0, 0.993], ["Se", "2a", 0.9032, 0, 0.1409]]}}, "values": {"formation_energy_eV_per_atom": -0.563, "energy_above_hull_meV_per_atom": 11, "cohesive_energy_eV_per_atom": 3.4, "band_gap_eV": 0.0, "states_at_fermi_level_per_eV_per_atom": 0.005, "unenhanced_sommerfeld_coefficient_mJ_per_K2_per_mol_of_atoms": 0.011, "density_g_per_cm3": 5.73, "volume_Å3_per_atom": 25.02, "magnetic_order": "none", "dimensions_of_bonding": 3, "is_polar": true, "nearest_neighbours_Å": {"Cu–Se": 2.39, "In–Se": 2.58, "Cd–Se": 2.6}, "neighbours": {"Cu1 and Cu2": "4 Se at 2.39 to 2.44 Å [CuSe₄ tetrahedron, angles 106 to 120°]", "Cd": "4 Se (1 at 2.60, 2 at 2.64 and 1 at 2.69 Å) [CdSe₄ tetrahedron, angles 103 to 112°]", "In1 and In2": "4 Se at 2.58 to 2.64 Å [InSe₄ tetrahedron, angles 102 to 114°]", "Se1 and Se4": "2 Cu at 2.40 to 2.42 Å and 2 In at 2.59 to 2.64 Å", "Se2": "1 Cu at 2.44 Å, 2 In at 2.63 Å and 1 Cd at 2.69 Å", "Se3": "2 Cu at 2.39 Å, 1 In at 2.58 Å and 1 Cd at 2.60 Å", "Se5": "1 Cu at 2.43 Å, 1 In at 2.58 Å and 2 Cd at 2.64 Å"}, "shortest_distances_of_other_pairs_Å": {"Cu–Cu": 3.97}, "lowest_mixture_of_other_formulas": [{"formula": "CuInSe2", "space_group": "I-42d", "share_of_atoms": 0.8, "formation_energy_eV_per_atom": -0.537, "structure_is_from": "the Materials Project"}, {"formula": "CdSe", "space_group": "P6_3mc", "share_of_atoms": 0.2, "formation_energy_eV_per_atom": -0.726, "structure_is_from": "the Materials Project"}], "energy_above_that_mixture_meV_per_atom": 11}, "notes_on_the_results": {"notes": ["The states at the Fermi level are averaged over about 0.1 eV. The mesh of k-points doesn't resolve so few, so they and the Sommerfeld coefficient are only rough.", "Through its 4 Se, Cu1 shares corners with 3 Cu (Cu–Se–Cu 111 to 120°), 4 Cd and 5 In. Through its 4 Se, Cu2 shares corners with 3 Cu (Cu–Se–Cu 111 to 118°), 1 Cd and 8 In. Through its 4 Se, Cd shares corners with 5 Cu, 2 Cd (Cd–Se–Cd 103°) and 5 In. Through its 4 Se, In1 shares corners with 8 Cu, 1 Cd and 3 In (In–Se–In 104°). Through its 4 Se, In2 shares corners with 5 Cu, 4 Cd and 3 In (In–Se–In 104°).", "No lower state came from starting with parallel spins.", "Any gap is under 0.05 eV, as the valence and conduction bands touch or nearly do. They are at most 0.01 eV apart."]}, "run_times": {"relaxation_and_ground_state": ["The learned potential PET-MAD, first guess at the structure, which DFT may not use (10 atoms): 10 s on 4 vCPUs (Intel Xeon).", "r²SCAN+rVV10 single point, 5 runs (10 atoms): from 16 s (120 k-points, light settings) to 48 s (405 k-points) on 4 vCPUs, summing to 2.8 min.", "r²SCAN+rVV10 relaxation (10 atoms, 160 k-points, 5 steps): 48 s on 4 vCPUs (AMD EPYC 9R45).", "r²SCAN+rVV10 single point with band energies, 2 runs (10 atoms, 192 k-points): 14 s (bands at 16 k-points) and 28 s (bands at 283 k-points) on 16 vCPUs (AMD EPYC).", "Together these used 26 vCPU-minutes."]}}